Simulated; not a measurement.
{"formula": "IrPdCuSn", "space_group": "F-43m", "property": "optical response and colour of a metal", "method": {"name": "r²SCAN", "program": "dft", "known_error": "In our tests on 21 metals, its reflectance near 633 nm missed the measured one by 4 percentage points in the median, but by 19 to 28 in copper, TiN and AuAl₂, and in an earlier test by 38 in VN."}, "notes": ["The spectrum is that of independent particles, without local fields or spin–orbit coupling. The free electrons' damping isn't calculated, but taken as 0.1 eV. The transitions between bands are smeared by 0.1 eV, and their lifetimes, which would smooth peaks and dips, are left out.", "A reflectance is a flat surface's at normal incidence, and the colour is that of its mirror reflection in daylight. They and ε are means over polarisations. The film is free-standing and has that mean ε, and the sunlight is AM1.5G. The sphere is far smaller than the wavelength, and a value for a range is a mean over photon energy.", "r²SCAN puts the filled d bands of Cu too high, so any transitions from them begin too low, in a true metal by some tenths of an eV.", "The lowest plasmon is taken as the first energy at which ε₁ rises through zero with an ε₂ under 2, or under 5 if that zero is sharp. The strongest peak of energy loss can lie far higher. Over 8 eV ε₁ often grazes zero, so the plasmon can be many eV wide, and another zero could have counted. Its energy hasn't been tested against measurement."], "values": {"unscreened_plasma_energy_of_free_electrons_eV": 6.17, "lowest_plasmon_eV": 13.81, "interband_onset_eV": null, "reflectance_percent": {"450 nm": 42, "550 nm": 53, "633 nm": 53, "650 nm": 55}, "permittivity_at_633_nm": {"ε1": -3.7, "ε2": 12}, "interband_ε2": {"0.5 eV": 40, "0.75 eV": 27, "1 eV": 15, "1.25 eV": 18, "1.5 eV": 17, "2 eV": 12, "3 eV": 9.2, "5 eV": 6.9}, "plasmonic_quality_−ε1/ε2_at_633_nm": 0.3, "colour_CIELAB": {"L*": 77, "a*": -4, "b*": 9, "C*": 10}, "sunlight_absorbed_by_an_opaque_piece_percent": 38, "daylight_through_a_10_nm_film_percent": 33, "absorption_of_a_small_sphere_in_water_um2_per_um3": {"400 to 700 nm": 23, "700 to 1350 nm": 6.4}, "mean_interband_ε2_from_800_to_2500_nm": 22}, "structure": {"cell": {"a": 6.231}, "sites": [["Ir", "4a", 0, 0, 0], ["Pd", "4b", 0.5, 0.5, 0.5], ["Cu", "4c", 0.25, 0.25, 0.25], ["Sn", "4d", 0.75, 0.75, 0.75]], "relaxed_in": "r²SCAN", "starting_structure": "a calculated one from the Alexandria database"}, "ground_state": {"method": "r²SCAN", "program": "dft", "energy_above_hull_meV_per_atom": 64, "magnetic_order": "none"}, "notes_on_the_results": {"notes": ["The mean ε₁ first rises through zero at 2.85 eV, but with an ε₂ of 9.2 that is too damped to count as a plasmon. The lowest zero that is sharp, or has little loss, is the plasmon at 13.81 eV.", "Up to 8 eV, the mean ε₂ of the transitions between bands has a local peak of 8.1 at 7.2 eV. It is already over 1 at 0.3 eV, the lowest energy that is looked at, so no onset is given. A clear window, in which it stays under 1 just above the plasmon, is looked for only where the plasmon lies under 5 eV.", "The absorption of a small sphere of it in water has no strong, clear peak between 0.5 and 5 eV. The sphere's plasmon needs ε₁ near −3.5 and a small ε₂."]}, "run_times": {"this_property": ["r²SCAN single point with independent-particle optics (4 atoms, 1,024 k-points, 66 bands, k·p interpolation between the k-points): 38 s on 4 vCPUs (Intel Xeon)."]}}